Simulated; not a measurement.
{"reaction": "B(OEt)3 + H2S → B(OEt)2(SH) + EtOH", "what": "Exchange of OEt in triethoxyborane (TEB) with H2S, in the gas", "ligands": {"OEt": "ethoxo", "SH": "sulfanyl"}, "about": "Each species is calculated as one uncharged molecule in vacuum, in its lowest form found, whatever its form in a real solid, liquid or vapour. Molecules are chosen to fill series, and some have never been made.", "series": ["Exchange of OEt in M(OEt)3 with H2S, in the gas", "Exchange of X in BX3 with H2S, in the gas", "Exchange of OEt in B(OEt)3 with a co-reactant, in the gas"], "method": {"program": "The DFT code, in Gaussian basis sets, with all electrons and scalar relativity (X2C).", "structures": "Shapes, conformers and spins were searched with the learned potential OrbMol-v2. The lowest few of each spin were then relaxed in PBE0-D3(BJ), which also gave the harmonic vibrations. That used x2c-TZVPPall on C and H, and the energies' basis on other atoms.", "energies": "Single points on those structures, each with a search for lower electronic states, in x2c-TZVPPall (quadruple zeta from K on) with added diffuse functions, and with no counterpoise correction. Open shells are unrestricted, and so is a singlet where that lowers it. Each species has the spin that is lowest in ωB97M-V, which is the main method. ωB97M(2) is a double hybrid.", "CCSD(T)": "On restricted Hartree–Fock orbitals, in x2c-TZVPPall, plus MP2's change on going to x2c-QZVPPall with added diffuse functions. Hf to Hg instead have cc-pwCVTZ-PP and cc-pwCVQZ-PP, with core potentials. The valence is correlated, with any shells just under it, and the rest is frozen. It isn't extrapolated to a complete basis.", "thermal_terms": "An ideal gas at 1 bar, of rigid rotors with PBE0-D3(BJ)'s unscaled harmonic vibrations. The entropy of modes under about 100 cm⁻¹ is damped by Grimme's formula. Only one conformer counts, so entropies and free energies of floppy molecules are rough. All the methods share these terms, and the spin–orbit shift.", "charges_and_bond_orders": "Intrinsic charges and spin populations come from the DFT code's own form of intrinsic atomic orbitals, and bond orders are Wiberg–Mayer indices in similar orbitals.", "spin_orbit_coupling": "Only degenerate radicals' first-order lowering is counted, from their PBE0 orbitals, or for a free atom from the DFT code's built-in PBE atom."}, "check_against_measurements": "This reaction counts as unchecked, as the check had too few cases like it. On 30 measured exchange enthalpies (nearly all the mean, per ligand, of replacing all of a centre's halides, methyls or hydrides with HF or water), ωB97M-V is off by a mean of 5 kJ/mol (11%), and passes the marks that were set beforehand.", "check_of_the_search": "Of 139 random reactions that were searched again, with 2.5 times the effort and other random starts, 0 of 263 species and 2 of 32 saddles came out over 4 kJ/mol lower. The largest fall in a barrier was 41 kJ/mol (13%). The reaction enthalpies moved by a mean of 0.1 kJ/mol (0.04%). That leaves out 1 whose repeat hadn't ended.", "products_less_reactants": {"enthalpy_at_298_K_kJ_per_mol": {"ωB97M-V": 71.8, "PBE0-D3(BJ)": 62.1, "r²SCAN-D4": 67.5, "ωB97M(2)": 69.4, "CCSD(T)": 71.6}, "agreement": "The 5 values agree on its sign. They span 10 kJ/mol, or 13% of ωB97M-V's.", "its_parts_kJ_per_mol": {"ωB97M-V electronic energy": 66.0, "spin–orbit shift": 0.0, "PBE0-D3(BJ) zero-point energy": 7.9, "heating to 298 K": -2.1}, "PBE0-D3(BJ)_entropy_at_298_K_J_per_mol_K": 31, "ωB97M-V_Gibbs_energy_at_1_bar_kJ_per_mol": {"298 K": 62, "500 K": 55, "700 K": 47}, "D3(BJ)_dispersion's_part_of_PBE0's_value_kJ_per_mol": 1.4}, "barrier": {"path": "One step, in the reactant's spin, in which one molecule of the co-reactant binds to the centre, and passes a hydrogen to the leaving ligand's donor atom. No other mechanism was searched, and one may be faster. Any complex of the two reactants isn't calculated here. Where a Lewis acid meets a base such as NH3 or H2O, the barrier from their complex can be higher by 100 kJ/mol or more.", "search": "It's the lowest found in 48 tries with the learned potential OrbMol-v2, refined in PBE0-D3(BJ). Only the potential's own saddle, which lies close by, was followed downhill to both sides.", "check_against_measurements": "This kind of step is unchecked, as the check had no such case. A check on 9 measured activation energies (of β-hydride elimination from alkyls of B, Al and Ga, and of the decay of SiH4, Si2H6 and GeH4) missed its marks, as only 5 gave a saddle in PBE0. With ωB97M-V added for such saddles, 9 of the same cases give one, and ωB97M-V is off by a mean of 10 kJ/mol (6.3%), and most on Si2H6, whose saddle lies under its products. Its changes between like molecules are 83% off, and too few are clear for a verdict.", "from_the_separate_reactants_to_the_saddle_without_tunnelling": {"enthalpy_at_298_K_kJ_per_mol": {"ωB97M-V": 115.9, "PBE0-D3(BJ)": 101.2, "r²SCAN-D4": 98.9, "ωB97M(2)": 118.7, "CCSD(T)": 119.9}, "agreement": "The 5 values agree on its sign. They span 21 kJ/mol, or 18% of ωB97M-V's.", "its_parts_kJ_per_mol": {"ωB97M-V electronic energy": 118.9, "spin–orbit shift": 0.0, "PBE0-D3(BJ) zero-point energy": 0.2, "heating to 298 K": -3.2}, "PBE0-D3(BJ)_entropy_at_298_K_J_per_mol_K": -148, "ωB97M-V_Gibbs_energy_at_1_bar_kJ_per_mol": {"298 K": 160, "500 K": 191, "700 K": 221}, "D3(BJ)_dispersion's_part_of_PBE0's_value_kJ_per_mol": -12.7}, "saddle_in_PBE0-D3(BJ)": {"imaginary_wavenumber_cm⁻¹": 767, "breaking": [{"bond": "S–H", "length_Å": 1.729, "order": 0.4}, {"bond": "B–O", "length_Å": 1.519, "order": 0.71}], "forming": [{"bond": "O–H", "length_Å": 1.132, "order": 0.45}, {"bond": "B–S", "length_Å": 2.384, "order": 0.42}], "moving_hydrogen's_intrinsic_charge_e": 0.32, "centre's_intrinsic_charge_e": 0.6, "atoms_Å": "B 0.000 0.000 0.000; C -0.548 -2.743 2.372; C -0.720 -2.024 1.060; O 0.025 -0.817 1.093; H -0.911 -2.131 3.200; H -1.110 -3.679 2.366; H 0.502 -2.975 2.552; H -1.773 -1.797 0.870; H -0.360 -2.638 0.227; C -2.582 0.921 -2.461; C -1.174 0.918 -1.922; O -1.128 0.126 -0.754; H -3.275 1.341 -1.731; H -2.636 1.519 -3.373; H -2.903 -0.095 -2.695; H -0.480 0.501 -2.661; H -0.845 1.938 -1.696; C 0.191 2.218 2.303; C 1.313 1.608 1.508; O 0.847 1.246 0.191; H -0.211 3.098 1.800; H 0.561 2.521 3.284; H -0.612 1.496 2.451; H 1.710 0.717 1.995; H 2.123 2.319 1.345; S 1.765 -0.654 -1.463; H 1.612 0.770 -0.495; H 2.353 -1.337 -0.469"}}, "rates": {"method": "Transition-state theory for this one path, with no tunnelling or recrossing, for a free precursor molecule in 100 Pa of the co-reactant. It's capped where the step or its reverse would outrun the collisions of hard spheres 5 Å across. Where the two bind by over about 90 kJ/mol, most of the precursor can be held as their complex, and reacts more slowly than this. It's the forward rate alone, in the high-pressure limit, so a small molecule at a reactor's pressure can be far slower, and a surface far faster. The rates aren't checked against measurements, and an error of 10 kJ/mol changes one 8-fold at 300 °C. The methods share their entropies, whose error can be tenfold too, and isn't in the spread.", "200 °C": {"log10_of_the_rate_per_s": {"ωB97M-V": -10.6, "PBE0-D3(BJ)": -9.0, "r²SCAN-D4": -8.7, "ωB97M(2)": -10.9, "CCSD(T)": -11.1}, "spread_across_methods_in_powers_of_ten": 2.3, "in_ωB97M-V": {"set_by": "the saddle", "ΔH_kJ_per_mol": 117, "log10_of_the_prefactor_of_exp(−ΔH/RT)_per_s": 2.3}}, "300 °C": {"log10_of_the_rate_per_s": {"ωB97M-V": -8.3, "PBE0-D3(BJ)": -7.0, "r²SCAN-D4": -6.8, "ωB97M(2)": -8.6, "CCSD(T)": -8.7}, "spread_across_methods_in_powers_of_ten": 1.9, "in_ωB97M-V": {"set_by": "the saddle", "ΔH_kJ_per_mol": 118, "log10_of_the_prefactor_of_exp(−ΔH/RT)_per_s": 2.4}}, "400 °C": {"log10_of_the_rate_per_s": {"ωB97M-V": -6.7, "PBE0-D3(BJ)": -5.5, "r²SCAN-D4": -5.4, "ωB97M(2)": -6.9, "CCSD(T)": -7.0}, "spread_across_methods_in_powers_of_ten": 1.6, "in_ωB97M-V": {"set_by": "the saddle", "ΔH_kJ_per_mol": 119, "log10_of_the_prefactor_of_exp(−ΔH/RT)_per_s": 2.5}}}, "species": [{"species": "B(OEt)3", "name": "triethoxyborane (TEB)", "formula": "C6H15BO3", "spin": "singlet", "starts_relaxed": {"by the learned potential": 48, "by DFT, until clearly higher": 3}, "in_PBE0-D3(BJ)": {"bonds_to_the_centre": [{"ligand": "OEt", "count": 3, "distances_Å": {"B–O": 1.364}, "bond_order": 1.07, "relaxed_force_constant_N_per_m": 605, "ligand's_intrinsic_charge_e": -0.22}], "angles_degrees": {"O–B–O": [120]}, "centre's_charge_e": {"intrinsic": 0.67, "Bader": 2.38}, "dipole_moment_D": 0.3, "highest_filled_level_eV": -8.01, "orbital_gap_eV": 7.88, "zero_point_energy_kJ_per_mol": 575.5, "entropy_at_298_K_J_per_mol_K": 454, "strongest_harmonic_infrared_bands_[cm⁻¹,km/mol]": [[1368, 487], [1401, 212], [1456, 423], [1523, 208], [3055, 185]], "atoms_Å": "B 0.000 0.000 0.000; C -2.081 -1.975 1.423; C -0.705 -2.162 0.828; O 0.072 -0.981 0.944; H -2.635 -1.212 0.875; H -2.646 -2.909 1.373; H -2.010 -1.672 2.469; H -0.780 -2.457 -0.222; H -0.159 -2.943 1.361; C -1.979 1.853 -1.705; C -0.907 0.855 -2.074; O -0.793 -0.166 -1.097; H -1.720 2.368 -0.779; H -2.090 2.601 -2.493; H -2.940 1.353 -1.569; H -1.155 0.355 -3.013; H 0.055 1.359 -2.201; C 0.741 1.960 2.422; C 1.538 1.347 1.294; O 0.732 1.142 0.146; H 0.287 2.900 2.107; H 1.388 2.161 3.279; H -0.050 1.281 2.744; H 1.984 0.402 1.611; H 2.344 2.017 0.987"}}, {"species": "H2S", "name": "hydrogen sulfide", "formula": "H2S", "smiles": "S", "spin": "singlet"}, {"species": "B(OEt)2(SH)", "name": "diethoxy(sulfanyl)borane", "formula": "C4H11BO2S", "spin": "singlet", "starts_relaxed": {"by the learned potential": 40, "by DFT, until clearly higher": 3}, "in_PBE0-D3(BJ)": {"bonds_to_the_centre": [{"ligand": "OEt", "count": 2, "distances_Å": {"B–O": 1.357}, "bond_order": 1.11, "relaxed_force_constant_N_per_m": 612, "ligand's_intrinsic_charge_e": -0.19}, {"ligand": "SH", "count": 1, "distances_Å": {"B–S": 1.834}, "bond_order": 1.15, "relaxed_force_constant_N_per_m": 292, "ligand's_intrinsic_charge_e": -0.04}], "angles_degrees": {"O–B–O": [121], "O–B–S": [118, 121]}, "centre's_charge_e": {"intrinsic": 0.43, "Bader": 2.19}, "dipole_moment_D": 1.57, "highest_filled_level_eV": -7.31, "orbital_gap_eV": 7.11, "zero_point_energy_kJ_per_mol": 412.8, "entropy_at_298_K_J_per_mol_K": 420, "strongest_harmonic_infrared_bands_[cm⁻¹,km/mol]": [[1090, 111], [1264, 304], [1368, 258], [1404, 108], [1458, 205]], "atoms_Å": "B 0.000 0.000 0.000; C 2.338 -1.947 1.180; C 1.131 -1.253 1.763; O 0.109 -1.096 0.793; H 2.778 -1.350 0.380; H 3.096 -2.097 1.951; H 2.061 -2.921 0.774; H 0.699 -1.844 2.573; H 1.405 -0.278 2.179; C -3.087 -0.831 -0.225; C -1.890 -0.995 -1.130; O -0.960 0.068 -0.953; H -2.788 -0.889 0.823; H -3.815 -1.622 -0.416; H -3.571 0.131 -0.397; H -1.397 -1.952 -0.948; H -2.191 -0.959 -2.179; S 1.140 1.425 0.186; H 0.557 2.137 -0.788"}}, {"species": "EtOH", "name": "ethanol", "formula": "C2H6O", "smiles": "CCO", "spin": "singlet"}], "run_times": ["search over shapes, conformers and spins, with the learned potential OrbMol-v2, 4 runs (3 to 25 atoms): 17 to 128 s each on 4 vCPUs (AMD EPYC).", "PBE0-D3(BJ) relaxations and vibrations, in the DFT code, 2 runs (19 to 25 atoms): 110 to 113 s each on 8 vCPUs (AMD EPYC).", "single points in four functionals, with PBE0's charges and bond orders, in the DFT code, 2 runs (19 to 25 atoms): 84 to 94 s each on 8 vCPUs (AMD EPYC).", "PBE0-D3(BJ) relaxations and vibrations, in the DFT code, 2 runs (3 to 9 atoms): 8 to 13 s each on 4 vCPUs (AMD EPYC).", "single points in four functionals, with PBE0's charges and bond orders, in the DFT code, 2 runs (3 to 9 atoms): 10 to 28 s each on 4 vCPUs (AMD EPYC).", "CCSD(T) in a triple-zeta basis, and MP2 in a quadruple-zeta one, in the DFT code (25 atoms): 410 s on 32 vCPUs (AMD EPYC).", "CCSD(T) in a triple-zeta basis, and MP2 in a quadruple-zeta one, in the DFT code (3 atoms): 7 s on 4 vCPUs (AMD EPYC).", "CCSD(T) in a triple-zeta basis, and MP2 in a quadruple-zeta one, in the DFT code (19 atoms): 264 s on 16 vCPUs (AMD EPYC).", "CCSD(T) in a triple-zeta basis, and MP2 in a quadruple-zeta one, in the DFT code (9 atoms): 7 s on 8 vCPUs (AMD EPYC).", "search for the saddle point, with the learned potential OrbMol-v2 (28 atoms): 733 s on 4 vCPUs (AMD EPYC).", "PBE0-D3(BJ) saddle search and vibrations, in the DFT code (28 atoms): 109 s on 16 vCPUs (AMD EPYC).", "single points in four functionals, with PBE0's charges and bond orders, in the DFT code (28 atoms): 98 s on 16 vCPUs (AMD EPYC).", "CCSD(T) in a triple-zeta basis, and MP2 in a quadruple-zeta one, in the DFT code (28 atoms): 39 s on one H200."]}